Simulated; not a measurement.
{"formula": "Tb2Ti2O5S2", "space_group": "I4/mmm", "property": "point defect", "of": {"defect": "Nb on Ti's site"}, "method": {"name": "r²SCAN supercell at one k-point, searched from several starting structures in PBEsol, relaxed in VASP, given its energies by single points in our DFT code, corrected for its size, and set against HSE06's band edges", "program": "VASP 6.6.1 for the supercells' structures, with our DFT code for their energies, our DFT code for the band edges and the permittivity, and pydefect 0.10.1 for the correction", "known_error": "Twenty donors' levels were 0.15 eV from measured ones on average, but the seven deeper than 0.1 eV were 0.4 off and the worst 1.4; formation energies were 0.5 eV off for Schottky and Frenkel pairs, nearly all in halides, and a like calculation of neutral oxygen vacancies was 0.8 eV off. All those tests but the oxygen vacancies' had VASP's energies for the supercells, and not our DFT code's. The cells weren't relaxed again in our DFT code, which would usually change the energies only slightly."}, "notes": ["Charges from +1 to −1 were calculated, in a supercell of 99 atoms whose images lie 11.3 Å apart. There, at one mean-value k-point, away from Γ, VASP relaxed ten defect structures with PBEsol, and then, with r²SCAN, the best at each charge that the defect held. A relaxation stops, often at its first step in the second functional, once it is predicted to gain under 4 meV more in the first or 8 meV in the second, and that gain is counted. One that runs out of steps may have up to 50 meV left. The size correction (after Kumagai and Oba) uses a static permittivity of 24 to 42 by axis.", "Aligned by the mean electrostatic potential, HSE06's valence-band top lies 0.34 eV below r²SCAN's, and its conduction-band bottom 0.47 eV above r²SCAN's, whose gap is 1.08 eV with the supercell's settings. The 4f electrons of Tb are held in the core, so any band edge, level or trapping that they would bring is left out. Unless it is said below, a deep level stays put while those edges move, so its depth changes by that edge's shift.", "The competing phases have Tb only as trivalent, so a real phase with another valence could raise the defect's least cost.", "Only the nearest neighbours are listed, so longer bonds may be left out.", "The remaining notes are on the crystal's structure and ground state.", "Tb is calculated as trivalent, with its 4f electrons held in the core, so their moment and levels are left out. Its PAW file is pslibrary's, regenerated with an added f projector that was set by agreement with VASP.", "Tb's filled 4f level can really lie above the anions' bands, and narrow the gap greatly."], "caution": "Some of these results are doubtful; see the notes after them.", "values": {"host_band_gap_eV": 1.89, "stable_charges": [1, 0], "further_charges_may_be_stable": true, "transition_levels": [{"charges": "+1/0", "above_valence_band_eV": 1.89, "below_conduction_band_eV": 0.01, "kind": "shallow donor"}], "formation_energy_with_fermi_level_at_valence_band_top_eV": {"+1": -1.05, "0": 0.84}, "formation_energy_with_fermi_level_in_mid_gap_eV": -0.1, "growth_for_these_energies": {"favours_the_defect": "most", "chemical_potentials_from_elements_at_0_K_eV": {"Nb": -1.69, "Ti": -2.83}, "in_equilibrium_with": ["solid Tb₂O₂S from the Materials Project", "solid TbNbO₄ from the Materials Project", "solid TiNb₃S₆ from the Materials Project"]}}, "structure": {"cell": {"a": 3.778, "c": 22.951}, "sites": [["Tb", "4e", 0, 0, 0.3339], ["Ti", "4e", 0, 0, 0.0783], ["O", "2a", 0, 0, 0], ["O", "8g", 0, 0.5, 0.099], ["S", "4e", 0, 0, 0.2046]], "relaxed_in": "r²SCAN", "starting_structure": "a measured one from the Crystallography Open Database"}, "ground_state": {"method": "r²SCAN", "program": "our DFT code", "energy_above_hull_meV_per_atom": 0, "magnetic_order_without_4f_moments": "none"}, "notes_on_the_results": {"notes": ["The formation energies and levels are from single points in our DFT code with r²SCAN, at the same k-point, on the structures that VASP relaxed: the perfect cell's and the defect's at charges of +1 and 0. The elements' energies are our DFT code's too, as the chemical potentials are. The structures, the spins, the orbitals that decide which states count and the band masses are VASP's. So are r²SCAN's own gap and band edges above. Our DFT code holds the 4f electrons of Tb in the core too, with an f projector that was set by agreement with VASP.", "The level (+1/0) is shallow: no deeper state of its electron was found by a search that began in PBEsol, and a hydrogen-like model with a calculated band mass of 0.88 free-electron masses binds it by under 0.01 eV.", "At a charge of +1, it has 5 O at 1.85 to 1.98 Å, where Ti had 5 O at 1.80 to 1.95 Å.", "Where Nb has a partly filled d or f shell, its levels are less sure, since r²SCAN misplaces such a shell. At a charge of −1 the extra electrons spread widely from each of the search's usual starting structures that settled in PBEsol, whose conduction band lies too low. So four distorted starting structures were relaxed again at a k-point where that band lies 0.49 eV higher. None gave a settled structure with those electrons localised in the gap. A DX centre isn't ruled out.", "O₂ is taken as no richer than at 1000 K and 1 bar, and all else is at 0 K. With the Fermi level less than 1.05 eV above the valence-band top its energy is below zero, so it would form until it had pushed the Fermi level back.", "The remaining notes are on the crystal's structure and ground state.", "At its size, the gap in r²SCAN is typically 20 to 40% too narrow, by our tests, and can be under half the real one."]}, "run_times": {"this_property": ["Our DFT code, r²SCAN single point (11 atoms, 72 k-points): 11 s on 4 vCPUs (AMD EPYC).", "Our DFT code, HSE06 single point with band energies (11 atoms, 147 k-points, bands at 1 k-point): 84 s on 16 vCPUs (AMD EPYC).", "Our DFT code, r²SCAN single point with band energies (11 atoms, 144 k-points, bands at 4 k-points): 11 s on 4 vCPUs (AMD EPYC).", "Our DFT code, r²SCAN DFPT Γ-point phonons, permittivity and Born charges with their ground state (11 atoms, 128 k-points, 512-point k-mesh for the field's response in a reduced basis, 1,536-point k-mesh for the sum of the electric susceptibility): 8.1 min on 16 vCPUs (AMD EPYC).", "pydefect, finite-size charge corrections, 12 runs: 2 to 4 s each on 4 vCPUs (AMD EPYC), summing to 33 s.", "Our DFT code, r²SCAN single point, 3 runs (99 atoms, 1 k-point): from 12 s (charged cell) to 66 s (spin-polarised) on 16 vCPUs (Intel Xeon), summing to 91 s.", "Its runs, timed or not, include those on the perfect crystal, and any on an element, but not those behind its hull of competing phases."]}}